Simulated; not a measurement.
{"formula": "BaSb2B2O7", "space_group": "R32", "property": "point defect", "of": {"defect": "F on O's site", "site": ["O", "3b", 0, 0, 0.5]}, "method": {"name": "r²SCAN supercell at one k-point, searched from several starting structures in PBEsol, corrected for its size, and set against HSE06's band edges", "program": "VASP 6.6.1, with our DFT code for the band edges and the permittivity, and pydefect 0.10.1 for the correction"}, "notes": ["Charges from +1 to −1 were calculated, in a supercell of 72 atoms whose images lie 10.2 Å apart. There, at one mean-value k-point, away from Γ, VASP relaxed nine defect structures with PBEsol, and then, with r²SCAN, the best at each charge that the defect held. A relaxation stops, often at its first step in the second functional, once it is predicted to gain under 4 meV more in the first or 8 meV in the second, and that gain is counted. One that runs out of steps may have up to 50 meV left. The size correction (after Kumagai and Oba) uses a static permittivity of 12.1 to 14.1 by axis. Of two sites it is on the one that is lowest at a charge of +1, by 0.31 eV in PBEsol. Its other charges were started only there, and on another site its levels may differ.", "The remaining notes are on the crystal's structure and ground state.", "The gap in r²SCAN is typically 20 to 30% too narrow, by our tests."], "caution": "Some of these results are doubtful; see the notes after them.", "values": {"host_band_gap_eV": 3.59, "stable_charges": [1, 0], "further_charges_may_be_stable": true, "transition_levels": [{"charges": "+1/0", "above_valence_band_eV": null, "below_conduction_band_eV": null}], "formation_energy_with_fermi_level_at_valence_band_top_eV": {"+1": -1.27, "0": null}, "formation_energy_with_fermi_level_in_mid_gap_eV": 0.53, "growth_for_these_energies": {"favours_the_defect": "most", "chemical_potentials_from_elements_at_0_K_eV": {"F": -4.22, "O": -2.34}, "in_equilibrium_with": ["the phases into which the crystal would decompose, in its place", "elemental Sb", "solid Sb₂O₃ from the Materials Project", "solid BaB₄O₇ from the Materials Project", "solid BaSbO(BO₃) (structure by analogy)", "solid Ba₄B₁₁O₂₀F"]}, "unpaired_electrons": {"+1": 0, "0": 1}}, "structure": {"cell": {"a": 5.102, "c": 22.035}, "sites": [["Ba", "3a", 0, 0, 0], ["Sb", "6c", 0, 0, 0.209], ["B", "6c", 0, 0, 0.4337], ["O", "3b", 0, 0, 0.5], ["O", "18f", 0.0282, 0.5672, 0.0749]], "relaxed_in": "r²SCAN", "starting_structure": "a calculated one, made by putting other elements into a structure from the Materials Project or the Crystallography Open Database and relaxing it with the learned potential PET-OMat"}, "ground_state": {"method": "r²SCAN", "program": "our DFT code", "energy_above_hull_meV_per_atom": 8, "magnetic_order": "none"}, "notes_on_the_results": {"notes": ["Aligned by the mean electrostatic potential, HSE06's valence-band top lies 0.48 eV below r²SCAN's, and its conduction-band bottom 0.18 eV above r²SCAN's, whose gap is 2.93 eV with the supercell's settings. These values leave out spin–orbit coupling, which hardly changes the ground state's gap. Unless it is said below, a deep level stays put while those edges move, so its depth changes by that edge's shift.", "It isn't known whether the defect can turn negative.", "At a charge of +1, it has 1 B at 1.51 Å, where O had 2 B at 1.46 Å (of which 1 B is now 2.37 Å away), and lies 0.3 Å off the site. At a charge of 0 the defect has the localised electron. 22% of its orbital is on one Sb, with 18% on another Sb and 15% in all on two O, up to 5.3 Å away. The first Sb's 3 bonds to O, of 1.94 to 2.00 Å, lengthen by between 0.01 and 0.13 Å. Farther out, one O at 2.95 Å moves most, by 0.28 Å.", "These energies put the crystal 8 meV per atom above its competing phases of other formulas, which is within the functional's error, so it is taken as level with them, which narrows the chemical potentials' range or fixes them.", "The following capture's numbers are only for information, and aren't settled, since the energy of one of its two charges isn't. At a charge of 0 the defect can capture a hole from the valence-band top, which frees 2.89 eV. The atoms then move, by 3.6 amu^½ Å in mass-weighted distance, and give 0.76 eV to phonons, so the emission peaks at 2.13 eV. Of that relaxation, 0.29 eV is the correction for the cell's size, mostly for the ions' polarisation beyond it. The motion and its forces are only those within the cell. By the forces that set off that motion, the phonons' mean energy is 58 meV, and so the Huang–Rhys factor is 13. That makes the band 0.50 eV wide at half its height in the cold, and 0.55 eV at 300 K. The two states' parabolas cross 1.5 eV up, which is the classical barrier to capture without light. Any error in HSE06's gap passes into these energies.", "These further numbers aren't settled. A state at a charge of −1 isn't counted, since this method can't put a further, loosely held electron on the same footing as the trapped first one. If it is counted, then by r²SCAN's own states, at +1 and −1, without the trapped one, (+1/−1) lies 0.40 eV below the conduction-band bottom.", "At a charge of 0 the electron is loosely trapped. In our tests such ones came out up to 1.1 eV deeper than in HSE06, so that charge's energy and levels aren't settled.", "These numbers aren't settled, and are only for information. With the Fermi level at the valence-band top, the formation energy came out at 1.63 eV at a charge of 0. A localised carrier's energy is from an orbital of the distorted cell without it, and moves with its band edge from r²SCAN to HSE06. Counted from the valence-band top, the runs put the level (+1/0) at 2.89 eV.", "F₂ and O₂ are taken as no richer than at 1000 K and 1 bar, and all else is at 0 K. With the Fermi level less than 1.27 eV above the valence-band top its energy is below zero, so it would form until it had pushed the Fermi level back.", "Only the nearest neighbours are listed, so longer bonds may be left out. HSE06 often makes so wide a gap too narrow, by a few tenths of an eV or, in the widest, by over 2 eV, so levels may lie further from one edge or both than is given, and one just inside the true gap may be missed. The edges' error also passes into the formation energies of charged states, and of those with a shallow or localised carrier."], "on_the_method": {"known_error": "Twenty donors' levels were 0.15 eV from measured ones on average, but the seven deeper than 0.1 eV were 0.4 off and the worst 1.4; formation energies were 0.5 eV off for Schottky and Frenkel pairs, nearly all in halides, and a like calculation of neutral oxygen vacancies was 0.8 eV off."}}, "run_times": {"this_property": ["Our DFT code, r²SCAN single point (12 atoms, 64 k-points): 6 s on 4 vCPUs (AMD EPYC).", "Our DFT code, HSE06 single point with band energies (12 atoms, 64 k-points, bands at 4 k-points): 79 s on 16 vCPUs (Intel Xeon).", "Our DFT code, r²SCAN single point with band energies (12 atoms, 108 k-points, bands at 4 k-points): 10 s on 4 vCPUs (Intel Xeon).", "Our DFT code, r²SCAN DFPT Γ-point phonons, permittivity and Born charges with their ground state (12 atoms, 64 k-points, further k-points of its own for the field's response): 96 s on 4 vCPUs (Intel Xeon Platinum 8175M).", "Our DFT code, r²SCAN DFPT Γ-point phonons with their ground state (12 atoms, 196 k-points): 26 s on 16 vCPUs (Intel Xeon).", "pydefect, finite-size charge corrections, 11 runs: 2 to 4 s each on 4 vCPUs, summing to 28 s.", "Its runs, timed or not, include those on the perfect crystal, and any on an element, but not those behind its hull of competing phases."]}}